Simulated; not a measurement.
{"formula": "Y2O2(CN2)", "space_group": "P-3m1", "property": "Bader charges", "method": {"name": "r²SCAN, with Bader's analysis of the density", "program": "our DFT code", "known_error": "In our tests on over 100 crystals, our DFT code's and VASP's mean charges of an element differed by 0.01 e in the median, and by about 0.3 e at most, in perchlorates, where our DFT code's match a calculation with all the electrons."}, "notes": ["A Bader charge is not an oxidation state: in a salt it's usually smaller, and in an alloy it also counts how the atoms share the space.", "Our own script averages the atoms' charges, and gives any maximum of the density on a bond between two like atoms of a non-metal or metalloid to those atoms.", "The remaining notes are on the crystal's structure and ground state.", "The gap in r²SCAN is typically 20 to 30% too narrow, by our tests."], "values": {"mean_charges_e": {"Y": 2.22, "C": 1.76, "O": -1.43, "N": -1.67}, "mean_basin_volumes_Å3": {"Y": 12.8, "C": 7.5, "O": 14.0, "N": 18.1}}, "structure": {"cell": {"a": 3.708, "c": 8.18}, "sites": [["Y", "2d", "1/3", "2/3", 0.3226], ["C", "1a", 0, 0, 0], ["O", "2d", "1/3", "2/3", 0.6033], ["N", "2c", 0, 0, 0.15]], "relaxed_in": "r²SCAN", "starting_structure": "a calculated one from the Materials Project"}, "ground_state": {"method": "r²SCAN", "program": "our DFT code", "energy_above_hull_meV_per_atom": 0, "magnetic_order": "none"}, "run_times": {"this_property": ["Our DFT code, r²SCAN single point with Bader charges (7 atoms, 450 k-points): 4 s on 4 vCPUs (AMD EPYC)."]}}